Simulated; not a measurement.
{"formula": "K3NaCr2Br9", "space_group": "P-3m1", "property": "orbital make-up of the electronic states", "method": {"name": "r²SCAN+U+rVV10 (U = 1 eV on Cr), with Löwdin's projections of the states", "program": "our DFT code", "known_error": "In our tests on eleven compounds of Cr to Ni, VASP's U, which acts on other orbitals than our DFT code's, gave the d states 1 to 9 points more of the valence edge, in one made the lowest empty state another band's, and moved the d states' centre up by up to 0.4 eV and the anion's p down by up to 0.6 in the five where those were compared, while another choice of orbitals often changes a share by 10 to 60% of itself."}, "notes": ["Our DFT code projects the states on free atoms' orbitals, made orthogonal by Löwdin's method, and our own script averages over energy, so counts and shares are approximate.", "A shell's centre is the mean energy of the middle 80% of its filled states, over all its element's atoms, and its marks are the means around their 10% and 90% points. Its count includes its share of the bonds, so a formally empty shell has one too.", "Energies are from the valence-band top, and states are counted down to −17 eV. A shell may have gaps between its marks, so its centre is a mean and needn't be a level. Weight in a distant band can pull a mark far out, and the centre too.", "The U lowers the filled states of the shell that it acts on and raises the empty ones, so these figures depend on its size.", "The shares of the highest filled and the lowest empty state are means over any states that are degenerate with them. Those within 0.3 eV can differ, since a flatter band nearby can outweigh that state.", "The rest of the states lies in shells that aren't named, such as most elements' outer s, or in no orbital, as between the atoms. Most metals' empty p shells aren't projected on, so their neighbours' counts and shares take in part of that weight.", "These states are calculated without spin–orbit coupling, which would split Br 4p.", "The remaining notes are on the crystal's structure and ground state.", "In our tests on five chlorides and bromides, the gap in r²SCAN with a U was up to 1.5 eV too narrow.", "r²SCAN+U+rVV10 can choose the wrong magnetic order, or give one to a crystal that really has none."], "caution": "The crystal's structure or ground state is in some doubt; see the notes after the results.", "values": {"filled_shells": {"K 3p": {"electrons_per_atom": 6.0, "centre_eV": -13.72, "lower_mark_eV": -13.8, "upper_mark_eV": -13.7}, "Cr 3d": {"electrons_per_atom": 4.6, "centre_eV": -2.88, "lower_mark_eV": -4.5, "upper_mark_eV": -1.1}, "Br 4p": {"electrons_per_atom": 5.6, "centre_eV": -2.82, "lower_mark_eV": -4.4, "upper_mark_eV": -1.6}}, "shares_within_0.3_eV_of_the_valence_band_top_percent": {"Cr 3d": 61, "Br 4p": 32, "the rest": 7}, "shares_within_0.3_eV_of_the_conduction_band_bottom_percent": {"Cr 3d": 64, "Br 4p": 28, "the rest": 8}, "shares_of_the_highest_filled_state_percent": {"Cr 3d": 60, "Br 4p": 32, "the rest": 8}, "shares_of_the_lowest_empty_state_percent": {"Cr 3d": 60, "Br 4p": 27, "the rest": 13}, "other_spins_edge_below_the_valence_band_top_eV": 1.21, "other_spins_edge_above_the_conduction_band_bottom_eV": 2.34, "top_and_bottom_have_opposite_spins": false}, "structure": {"cell": {"a": 7.432, "c": 9.195}, "sites": [["K", "1a", 0, 0, 0], ["K", "2d", "1/3", "2/3", 0.344], ["Na", "1b", 0, 0, 0.5], ["Cr", "2d", "1/3", "2/3", 0.8358], ["Br", "3e", 0.5, 0, 0], ["Br", "6i", 0.1724, 0.8276, 0.6813]], "relaxed_in": "r²SCAN+U+rVV10 (U = 1 eV on Cr)", "starting_structure": "a calculated one from the Alexandria database"}, "ground_state": {"method": "r²SCAN+U+rVV10", "program": "our DFT code", "energy_above_hull_meV_per_atom": 55, "magnetic_order": "ferromagnetic", "kind_of_order_is_decided_in_this_method": false}, "notes_on_the_results": {"notes": ["The highest energy at which K 3p holds most of the states is −13.65 eV, and the next band begins 7.65 eV above that.", "The remaining notes are on the crystal's structure and ground state.", "The magnetic order is undecided, since an order that lay near or below parallel spins in rougher runs has no final run on this structure.", "A distortion to a lower symmetry strains the crystal by up to 1.1% and shifts atoms by up to 0.06 Å, which is averaged out in the structure that is given.", "The electrons with a U may settle in several states, and this is the lowest that a search found in this cell."]}, "run_times": {"this_property": ["Our DFT code, r²SCAN+U+rVV10 single point with density of states (30 atoms, 48 k-points, 240-point k-mesh for the density of states, spin-polarised): 10 min on 16 vCPUs (Intel Xeon)."]}}